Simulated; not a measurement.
{"formula": "NdBi2O4I", "space_group": "P4/mmm", "property": "point defect", "of": {"defect": "Bi on Nd's site"}, "method": {"name": "DD-RSH-CAM supercell at one k-point, with the atoms held where r²SCAN left them after a search in PBEsol, and corrected for its size", "program": "VASP 6.6.1, with our DFT code for the band gap and the permittivities, and pydefect 0.10.1 for the correction"}, "notes": ["Charges from +2 to 0 were calculated, in a supercell of 64 atoms whose images lie 11.3 Å apart. There, at one mean-value k-point, away from Γ, VASP relaxed nine defect structures with PBEsol, and then, with r²SCAN, the best at each charge that the defect held. A relaxation stops, often at its first step in the second functional, once it is predicted to gain under 4 meV more in the first or 8 meV in the second, and that gain is counted. One that runs out of steps may have up to 50 meV left. The size correction (after Kumagai and Oba) uses a static permittivity of 17 to 37 by axis.", "VASP then ran DD-RSH-CAM on three of the defect's structures and on the perfect cell, with the atoms held. Those are the states that were stable in r²SCAN or might become so, and the hybrid hasn't tested any other charge. The valence-band top is the perfect cell's highest level, moved by r²SCAN's step from its k-point to the true top, and the gap of 2.5 eV is DD-RSH-CAM's by our DFT code. These values leave out spin–orbit coupling, which narrows the ground state's gap by 0.34 eV. The 4f electrons of Nd are held in the core, so any band edge, level or trapping that they would bring is left out. DD-RSH-CAM's share of exact exchange falls from 100% at short range to 16% at long range, which is the inverse of the crystal's electronic permittivity, and is half way between at 0.4 Å.", "Only the nearest neighbours are listed, so longer bonds may be left out.", "In our tests on nine oxides of Zn, Cd or main-group metals, DD-RSH-CAM's gap was always wider than the measured one, by 0.7 eV on average. So this gap may be too wide, and levels may lie nearer one edge or both than is given.", "The remaining notes are on the crystal's structure and ground state.", "Nd is calculated as trivalent, with its 4f electrons held in the core, so their moment and levels are left out. Its PAW file is pslibrary's, regenerated with an added f projector that was set by agreement with VASP.", "The gap in r²SCAN is typically 20 to 30% too narrow, by our tests.", "With spin–orbit coupling a gap in r²SCAN is usually too narrow, so it needn't be nearer the real one than the gap without.", "The ground state's values with spin–orbit coupling are our DFT code's without it, plus the changes that VASP finds in r²SCAN, since our DFT code can't add it with our PAW files that hold 4f electrons in the core."], "caution": "Some of these results are doubtful; see the notes after them.", "values": {"host_band_gap_eV": 2.45, "stable_charges": [2, 0], "further_charges_may_be_stable": true, "transition_levels": [{"charges": "+2/0", "above_valence_band_eV": 0.1, "below_conduction_band_eV": 2.35}]}, "structure": {"cell": {"a": 3.978, "c": 9.744}, "sites": [["Nd", "1a", 0, 0, 0], ["Bi", "2h", 0.5, 0.5, 0.2587], ["O", "4i", 0, 0.5, 0.1499], ["I", "1b", 0, 0, 0.5]], "relaxed_in": "r²SCAN", "starting_structure": "a measured one from the Crystallography Open Database"}, "ground_state": {"method": "r²SCAN", "program": "our DFT code", "energy_above_hull_meV_per_atom": 0, "magnetic_order_without_4f_moments": "none"}, "notes_on_the_results": {"notes": ["As the Fermi level rises through the gap, the defect's charge goes from +2 to 0. (+2/0) lies 0.10 eV above the valence-band top and 2.35 eV below the conduction-band bottom. It takes more than one electron at once, but there the charge +1 lies 0.02 eV higher, so near that a negative U isn't shown. No negative state was found to be stable in the gap.", "Counting from the valence-band top, the study from r²SCAN's energies, in HSE06's gap of 2.0 eV, has (+2/+1) at 0.22 eV; (+1/0) at 0.24 eV. That puts (+2/+1) 1.82 eV and (+1/0) 1.80 eV below HSE06's conduction-band bottom.", "At a charge of +2, it has 8 O at 2.32 Å, where Nd had 8 O at 2.47 Å. At a charge of 0, it has 8 O at 2.48 Å, where Nd had 8 O at 2.47 Å.", "No run was made at a negative charge, since the search stops where PBEsol shows no level of the defect's own for more electrons, so such a state isn't ruled out. That near the valence-band top, and at so high a charge, (+2/0) may not lie in the gap at all, given the error of the correction for the cell's size.", "The remaining notes are on the crystal's structure and ground state.", "The ground state's band edges weren't searched for again with spin–orbit coupling, so its gap with that may be too wide."], "on_the_method": {"known_error": "This sort of defect wasn't checked systematically, but donors' levels deeper than 0.1 eV were 0.4 eV from measured ones on average, and anion vacancies' 0.2 eV."}}, "run_times": {"this_property": ["Our DFT code, r²SCAN DFPT permittivity and Born charges with their ground state (8 atoms, 100 k-points, 400-point k-mesh for the field's response in a reduced basis, 864-point k-mesh for the sum of the electric susceptibility): 2.2 min on 4 vCPUs (AMD EPYC).", "Our DFT code, RPA@r²SCAN dielectric matrix at one q-point with its ground state (8 atoms, 4 k-points, 643 empty bands, 150 eV screening cutoff): 15 s on 16 vCPUs (Intel Xeon).", "Our DFT code, DD-RSH-CAM single point (8 atoms, 64 k-points): 24 s on 16 vCPUs (Intel Xeon).", "Our DFT code, DD-RSH-CAM's screened stand-in single point with band energies (8 atoms, 64 k-points, bands at 1 k-point): 41 s on 16 vCPUs (Intel Xeon).", "Our DFT code, r²SCAN single point, 2 runs (8 atoms): 6 s (64 k-points) and 10 s (256 k-points) on 4 vCPUs (Intel Xeon).", "Our DFT code, HSE06 single point with band energies (8 atoms, 64 k-points, bands at 1 k-point): 30 s on 16 vCPUs (Intel Xeon).", "Our DFT code, r²SCAN single point with band energies (8 atoms, 150 k-points, bands at 4 k-points): 7 s on 4 vCPUs (Intel Xeon).", "Our DFT code, r²SCAN DFPT Γ-point phonons, permittivity and Born charges with their ground state (8 atoms, 100 k-points, 400-point k-mesh for the field's response in a reduced basis, 864-point k-mesh for the sum of the electric susceptibility): 2.0 min on 16 vCPUs (AMD EPYC).", "pydefect, finite-size charge corrections, 9 runs: 2 to 3 s each on 4 vCPUs, summing to 23 s.", "Its runs, timed or not, include those on the perfect crystal, and the semilocal search for the defect's structures."]}}